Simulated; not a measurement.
{"material": "amorphous Ge₂Y₂O₇ on Si", "family": "amorphous insulators on silicon, germanium and other cubic channels", "design": {"channel": "Si", "host": "Ge", "guest": "Y", "share": 0.5, "nitrogen": 0}, "what": "one cell of amorphous Ge₂Y₂O₇", "formula": "Y20Ge20O70", "method": "Quenched from the melt with the learned potential PET-MAD, which also gave the vibrations, and relaxed with its cell in r²SCAN (our DFT code). The gap with vibrations is from one snapshot, so its difference from the gap at rest is noisy. A gap is at Γ. It passes over one filled level for every 20 anions, and up to as many empty ones that are spread over fewer than ten atoms. The optical permittivity is from r²SCAN in VASP.", "check_against_measurements": {"summary": "This method failed its check, against internal photoemission from one group on 12 channels and photoemission from seven groups on silicon. Between channels, a change in the insulator's conduction edge over the channel's valence edge was 0.68 eV off (root mean square), where 0.5 was allowed and predicting no change gives 0.70. A change of insulator was 0.69 eV off for electrons, against 0.64, and 0.87 for holes, against 0.92. Without silica, both were about twice as far off as predicting no change. Against internal photoemission, the conduction edges of insulators other than silica lay 0.5 eV too low on silicon, on average, and 0.5 eV too high on germanium. Barriers for holes were 0.7 eV too high on average, and Al₂O₃'s and HfO₂'s on silicon 0.9 to 2.3 eV too high. Nine of the alloy channels weren't compared, SiGe among them. The channel's gap, which the barrier for electrons subtracts, is unchecked, as are the density, the permittivity and the bonds.", "properties": {}}, "caveats": ["By our own rule, a cell is partly crystallised if its cations' strongest Bragg peak is over half a perfect crystal's. Glassy ones have 0.15 to 0.4 of it, and some lie between.", "The hybrid's gaps of these glasses can miss those of real films by about 2 eV either way. Silica's is 9.9 eV against a measured 8.9 (Afanas'ev and Stesmans, 2000)."], "quench_ps": 14.1, "partly_crystallised": false, "density_g_cm3": 4.696, "optical_permittivity_zz": 3.293, "gap_ev": {"r2scan": 3.8, "hse06": 4.908, "dielectric_dependent_pbe0": 6.185, "dielectric_dependent_pbe0_with_vibrations": 6.142}, "cations": {"Ge": {"anions_around": 4.15, "median_bond_angstrom": 1.766}, "Y": {"anions_around": 6.95, "median_bond_angstrom": 2.332}}, "largest_force_left_ev_angstrom": 0.057, "structure_from_learned_potential": {"lattice_angstrom": [[11.565, 0.0, 0.0], [0.0, 11.565, 0.0], [0.0, 0.0, 11.565]], "sites_fractional": [["O", 0.1198, 0.0954, 0.1083], ["O", 0.9789, 0.4174, 0.8961], ["O", 0.3067, 0.4188, 0.6989], ["O", 0.6455, 0.8982, 0.2703], ["O", 0.0606, 0.9963, 0.5597], ["Ge", 0.294, 0.7516, 0.1593], ["O", 0.8798, 0.2762, 0.0656], ["O", 0.315, 0.5291, 0.446], ["O", 0.3614, 0.2852, 0.3828], ["Y", 0.1173, 0.5666, 0.9427], ["O", 0.7762, 0.8143, 0.8582], ["Ge", 0.8365, 0.7393, 0.9779], ["O", 0.6825, 0.1778, 0.9384], ["O", 0.8698, 0.8132, 0.102], ["Ge", 0.763, 0.1406, 0.5386], ["O", 0.8208, 0.3968, 0.6752], ["Ge", 0.9392, 0.3647, 0.7632], ["Y", 0.5109, 0.146, 0.0578], ["Ge", 0.0752, 0.7646, 0.3549], ["Y", 0.1662, 0.5061, 0.5971], ["Ge", 0.9038, 0.6186, 0.4468], ["O", 0.3788, 0.837, 0.8082], ["O", 0.7972, 0.509, 0.4197], ["Ge", 0.0777, 0.7706, 0.7767], ["O", 0.7532, 0.2553, 0.4364], ["O", 0.2126, 0.3991, 0.9486], ["O", 0.0525, 0.8258, 0.9148], ["O", 0.4163, 0.7493, 0.2532], ["O", 0.561, 0.9722, 0.7155], ["O", 0.8383, 0.9868, 0.7261], ["O", 0.2751, 0.0308, 0.9499], ["Ge", 0.6773, 0.5163, 0.3164], ["O", 0.4809, 0.0973, 0.5166], ["O", 0.3147, 0.6059, 0.8976], ["O", 0.9815, 0.5437, 0.548], ["O", 0.1306, 0.7555, 0.5015], ["Y", 0.5825, 0.7551, 0.1471], ["Y", 0.8523, 0.4809, 0.042], ["Y", 0.7899, 0.2455, 0.2497], ["O", 0.5574, 0.4652, 0.6328], ["Y", 0.1522, 0.5124, 0.2438], ["O", 0.9558, 0.7682, 0.6848], ["O", 0.0055, 0.6291, 0.3257], ["O", 0.4935, 0.4723, 0.8494], ["O", 0.1617, 0.131, 0.3858], ["Y", 0.0072, 0.0906, 0.7312], ["O", 0.2949, 0.9165, 0.4821], ["Ge", 0.8282, 0.8377, 0.7112], ["Y", 0.3598, 0.7224, 0.4373], ["O", 0.3709, 0.0691, 0.1848], ["O", 0.1624, 0.3161, 0.2019], ["O", 0.0316, 0.8945, 0.299], ["O", 0.3914, 0.6458, 0.6512], ["Y", 0.3531, 0.0992, 0.3889], ["Ge", 0.2532, 0.0248, 0.1006], ["O", 0.8743, 0.763, 0.4473], ["Y", 0.6432, 0.3487, 0.7486], ["Y", 0.9175, 0.3582, 0.5059], ["Ge", 0.5062, 0.1093, 0.662], ["O", 0.2244, 0.629, 0.0988], ["O", 0.0316, 0.4773, 0.1046], ["O", 0.5011, 0.0171, 0.9258], ["Y", 0.9699, 0.0464, 0.3992], ["Y", 0.696, 0.8278, 0.4354], ["O", 0.7102, 0.4583, 0.9051], ["Y", 0.6858, 0.9937, 0.8674], ["O", 0.1723, 0.8757, 0.7148], ["O", 0.8887, 0.0452, 0.9589], ["O", 0.5498, 0.6965, 0.8597], ["Y", 0.3005, 0.2627, 0.8219], ["Ge", 0.3966, 0.4282, 0.3592], ["O", 0.881, 0.2255, 0.8127], ["O", 0.208, 0.8802, 0.1318], ["Ge", 0.7176, 0.9947, 0.181], ["O", 0.405, 0.7925, 0.0427], ["O", 0.9128, 0.1695, 0.5736], ["O", 0.7794, 0.0098, 0.463], ["Ge", 0.8331, 0.1848, 0.9541], ["Ge", 0.4016, 0.7224, 0.9082], ["Y", 0.0028, 0.9379, 0.0827], ["Ge", 0.1708, 0.895, 0.5637], ["Ge", 0.4323, 0.5071, 0.7032], ["Ge", 0.377, 0.9848, 0.8473], ["O", 0.348, 0.0712, 0.7276], ["O", 0.7161, 0.6533, 0.0252], ["O", 0.4065, 0.2763, 0.9906], ["O", 0.1065, 0.3936, 0.4196], ["Ge", 0.6042, 0.5646, 0.9334], ["O", 0.3456, 0.4697, 0.2223], ["O", 0.6655, 0.6643, 0.2967], ["Y", 0.5278, 0.786, 0.6741], ["O", 0.122, 0.1909, 0.8462], ["O", 0.5217, 0.5748, 0.0612], ["O", 0.1251, 0.6282, 0.7556], ["O", 0.8587, 0.044, 0.2139], ["Ge", 0.1187, 0.2658, 0.3349], ["O", 0.5219, 0.7888, 0.4912], ["O", 0.6689, 0.1664, 0.6531], ["O", 0.666, 0.9328, 0.0522], ["O", 0.2091, 0.7166, 0.2972], ["Y", 0.0869, 0.2839, 0.0246], ["O", 0.5491, 0.452, 0.363], ["O", 0.6475, 0.1339, 0.1929], ["Y", 0.3729, 0.4587, 0.0325], ["O", 0.052, 0.3546, 0.6621], ["O", 0.7142, 0.7861, 0.6306], ["O", 0.4867, 0.2349, 0.7474], ["O", 0.7412, 0.4301, 0.2067], ["O", 0.9285, 0.6284, 0.9416], ["O", 0.9639, 0.2363, 0.335]]}, "structure_after_r2scan": {"lattice_angstrom": [[11.539, 0.063, 0.023], [0.063, 11.543, -0.197], [0.023, -0.197, 11.554]], "sites_fractional": [["O", 0.1171, 0.0964, 0.1097], ["O", 0.98, 0.4173, 0.8979], ["O", 0.3066, 0.4159, 0.6968], ["O", 0.6462, 0.9016, 0.27], ["O", 0.0625, 0.0006, 0.5579], ["Ge", 0.2928, 0.7525, 0.16], ["O", 0.8805, 0.2781, 0.0656], ["O", 0.3136, 0.5305, 0.4457], ["O", 0.3691, 0.2853, 0.3833], ["Y", 0.1183, 0.5676, 0.9422], ["O", 0.7754, 0.8125, 0.8561], ["Ge", 0.8336, 0.7403, 0.9765], ["O", 0.6829, 0.177, 0.9394], ["O", 0.8653, 0.8189, 0.1005], ["Ge", 0.7624, 0.1429, 0.5364], ["O", 0.8196, 0.3975, 0.6783], ["Ge", 0.9384, 0.3642, 0.7643], ["Y", 0.509, 0.1467, 0.0593], ["Ge", 0.0723, 0.7658, 0.3565], ["Y", 0.1669, 0.5032, 0.5954], ["Ge", 0.9045, 0.6215, 0.4509], ["O", 0.3788, 0.8341, 0.8063], ["O", 0.7958, 0.5142, 0.422], ["Ge", 0.0813, 0.7713, 0.778], ["O", 0.7526, 0.2564, 0.4367], ["O", 0.2132, 0.3986, 0.947], ["O", 0.0569, 0.8222, 0.9192], ["O", 0.4151, 0.7535, 0.2539], ["O", 0.563, 0.9674, 0.7119], ["O", 0.8376, 0.9826, 0.7241], ["O", 0.2686, 0.0248, 0.949], ["Ge", 0.6776, 0.5214, 0.3179], ["O", 0.4835, 0.0928, 0.5147], ["O", 0.3148, 0.605, 0.8962], ["O", 0.9802, 0.5458, 0.5507], ["O", 0.1302, 0.7586, 0.5018], ["Y", 0.5808, 0.7574, 0.1473], ["Y", 0.8534, 0.4835, 0.0443], ["Y", 0.7896, 0.249, 0.249], ["O", 0.5576, 0.4536, 0.6317], ["Y", 0.1546, 0.5122, 0.2446], ["O", 0.9596, 0.7652, 0.6864], ["O", 0.0063, 0.6273, 0.3292], ["O", 0.4945, 0.4701, 0.8491], ["O", 0.1637, 0.1329, 0.3833], ["Y", 0.0048, 0.0882, 0.7311], ["O", 0.2961, 0.9165, 0.4844], ["Ge", 0.8293, 0.8329, 0.7094], ["Y", 0.3596, 0.7238, 0.4358], ["O", 0.3696, 0.0692, 0.1823], ["O", 0.1626, 0.3165, 0.2018], ["O", 0.0279, 0.8937, 0.2995], ["O", 0.3968, 0.6406, 0.6541], ["Y", 0.3554, 0.1001, 0.3875], ["Ge", 0.2506, 0.0237, 0.1002], ["O", 0.8762, 0.767, 0.449], ["Y", 0.643, 0.3436, 0.7507], ["Y", 0.9159, 0.3609, 0.5081], ["Ge", 0.5066, 0.1034, 0.6611], ["O", 0.2287, 0.6248, 0.0995], ["O", 0.0333, 0.4795, 0.105], ["O", 0.4973, 0.0185, 0.9225], ["Y", 0.9701, 0.0499, 0.3988], ["Y", 0.695, 0.8316, 0.435], ["O", 0.7107, 0.4545, 0.9082], ["Y", 0.6835, 0.993, 0.8662], ["O", 0.1675, 0.8819, 0.7171], ["O", 0.8931, 0.0465, 0.9541], ["O", 0.5504, 0.6936, 0.8625], ["Y", 0.3, 0.2635, 0.819], ["Ge", 0.3992, 0.4282, 0.3597], ["O", 0.8783, 0.2268, 0.8124], ["O", 0.2063, 0.881, 0.1341], ["Ge", 0.7155, 0.9981, 0.1814], ["O", 0.4032, 0.7922, 0.0432], ["O", 0.9117, 0.171, 0.5734], ["O", 0.7804, 0.0104, 0.4597], ["Ge", 0.8335, 0.1853, 0.9532], ["Ge", 0.4006, 0.7222, 0.9062], ["Y", 0.0012, 0.9398, 0.0809], ["Ge", 0.1715, 0.8978, 0.5654], ["Ge", 0.4333, 0.5016, 0.7026], ["Ge", 0.3728, 0.9835, 0.8451], ["O", 0.347, 0.0669, 0.7252], ["O", 0.7147, 0.6555, 0.0246], ["O", 0.4056, 0.2753, 0.9894], ["O", 0.1077, 0.3937, 0.4223], ["Ge", 0.6041, 0.5627, 0.9355], ["O", 0.3488, 0.466, 0.2228], ["O", 0.6654, 0.6686, 0.2962], ["Y", 0.5323, 0.7778, 0.6744], ["O", 0.1209, 0.1907, 0.8441], ["O", 0.5228, 0.5737, 0.0646], ["O", 0.1298, 0.6286, 0.7554], ["O", 0.8572, 0.0481, 0.2116], ["Ge", 0.1181, 0.2661, 0.333], ["O", 0.5226, 0.786, 0.4926], ["O", 0.669, 0.1626, 0.6533], ["O", 0.6617, 0.9389, 0.0507], ["O", 0.2073, 0.7183, 0.2963], ["Y", 0.0872, 0.2849, 0.0234], ["O", 0.551, 0.4566, 0.3645], ["O", 0.6452, 0.1386, 0.196], ["Y", 0.3732, 0.4597, 0.0328], ["O", 0.0512, 0.3564, 0.662], ["O", 0.7176, 0.7766, 0.628], ["O", 0.4854, 0.231, 0.748], ["O", 0.7434, 0.434, 0.207], ["O", 0.9282, 0.6283, 0.9427], ["O", 0.9637, 0.2386, 0.3345]]}, "run_times": ["r²SCAN and HSE06 on the channel's crystal in our DFT code (8 atoms): 26 s on 16 vCPUs (Intel Xeon).", "melt, quench and vibrations of the glass with PET-MAD, 6 runs (110 atoms): 1,279 to 2,156 s each on 4 vCPUs (AMD EPYC, Intel Xeon).", "r²SCAN relaxation of the glass in our DFT code, 6 runs (110 atoms): 194 to 451 s each on 16 vCPUs (AMD EPYC, Intel Xeon).", "levels of the glass in our DFT code, once with HSE06 and twice with dielectric-dependent PBE0, 6 runs (110 atoms): 304 to 824 s each on 16 vCPUs (AMD EPYC, Intel Xeon).", "melt and quench of the insulator on the channel with PET-MAD, 10 runs (225 atoms): 1,049 to 1,300 s each on 16 vCPUs (AMD EPYC).", "r²SCAN relaxation of the stack in our DFT code, 10 runs (225 atoms): 110 to 532 s each on 16 vCPUs (AMD EPYC, Intel Xeon)."]}